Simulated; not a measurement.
{"formula": "MgNi2O4", "space_group": "I4_1/amd", "property": "band gap", "method": {"name": "HSE06, without phonons or spin–orbit coupling", "program": "dft", "known_error": "In our tests on 44 magnetic insulators of 3d metals, HSE06 missed the measured gap, mostly an edge of absorption, by 0.7 eV on average, and was usually too wide."}, "notes": ["The least direct gap is taken within one spin.", "HSE06's band edges were sought on its k-mesh, at points where the ground state's bands lie at or near their edges, and where its own levels pointed to a narrower gap. So a place that symmetry doesn't fix is usually taken from those bands, and is only rough.", "HSE06 can hold up moments and open a false gap in a compound that is really a metal, as many with one d electron or a mixed valence are.", "Coordinates of k are in the reciprocal axes of the conventional cell.", "The remaining notes are on the crystal's structure and ground state.", "r²SCAN+U can choose the wrong magnetic order, or give one to a crystal that really has none."], "values": {"band_gap_eV": 1.82, "gap_type": "indirect", "valence_top_at": "Γ", "conduction_bottom_at": "near k = (0.48, 0.46, 0.5)", "least_direct_gap_eV": 2.2, "least_direct_gap_at": "near k = (0.48, 0.41, 0.5)", "sizes_of_the_largest_moments_within_atomic_spheres_μB": {"Ni": 0.88}}, "structure": {"origin_choice": 2, "cell": {"a": 5.611, "c": 8.863}, "sites": [["Mg", "4a", 0, 0.75, 0.125], ["Ni", "8d", 0, 0, 0.5], ["O", "16h", 0, 0.0248, 0.2615]], "relaxed_in": "r²SCAN+U (U = 2.4 eV on Ni)", "starting_structure": "a calculated one from the Materials Project"}, "ground_state": {"method": "r²SCAN+U", "program": "dft", "energy_above_hull_meV_per_atom": 37, "band_gap_eV": 0.24, "magnetic_order": "ferromagnetic"}, "notes_on_the_results": {"notes": ["Both edges belong to the majority spin.", "The remaining notes are on the crystal's structure and ground state.", "Another structure of this formula, one from our own calculations in space group Imma, lies 34 meV per atom below the crystal.", "The gap depends on the magnetic order: on the k-points of the final runs in r²SCAN+U, an order with opposed spins at +3.9 meV per Ni has a gap about 0.4 eV wider than the given order's."]}, "run_times": {"this_property": ["HSE06 single point with band energies, 3 runs (14 atoms, 75 k-points, spin-polarised): from 37 s (bands at 17 k-points) to 38 s (bands at 16 k-points) on 16 vCPUs (AMD EPYC), summing to 1.9 min."]}}